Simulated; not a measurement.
{"formula": "YMgAlSe4", "space_group": "Imma", "property": "point defect", "of": {"defect": "Mg on Al's site"}, "method": {"name": "r²SCAN+rVV10 supercell at one k-point, searched from several starting structures in PBEsol, corrected for its size, and set against HSE06's band edges", "program": "VASP 6.6.1, with our DFT code for the band edges and the permittivity, and pydefect 0.10.1 for the correction"}, "notes": ["Charges from +3 to −1 were calculated, in a supercell of 56 atoms whose images lie 11.1 Å apart. There, at one mean-value k-point, away from Γ, VASP relaxed 17 defect structures with PBEsol, and then, with r²SCAN+rVV10, the best at each charge that the defect held. A relaxation stops, often at its first step in the second functional, once it is predicted to gain under 4 meV more in the first or 8 meV in the second, and that gain is counted. One that runs out of steps may have up to 50 meV left. The size correction (after Kumagai and Oba) uses a static permittivity of 11.8 to 13.5 by axis."], "caution": "Some of these results are doubtful; see the notes after them.", "values": {"host_band_gap_eV": 1.4, "stable_charges": null, "transition_levels": [{"charges": "+2/+1", "above_valence_band_eV": null, "below_conduction_band_eV": null}, {"charges": "+1/0", "above_valence_band_eV": null, "below_conduction_band_eV": null}, {"charges": "0/-1", "above_valence_band_eV": 0.05, "below_conduction_band_eV": 1.34, "kind": "shallow acceptor"}], "formation_energy_with_fermi_level_at_valence_band_top_eV": {"+3": 1.14, "+2": 1.02, "+1": null, "0": 1.03, "-1": 1.08}, "formation_energy_with_fermi_level_in_mid_gap_eV": 0.38, "growth_for_these_energies": {"favours_the_defect": "most", "chemical_potentials_from_elements_at_0_K_eV": {"Mg": -2.71, "Al": -2.21}, "in_equilibrium_with": ["the phases into which the crystal would decompose, in its place", "solid MgSe from the Materials Project", "solid Y₂Se₃ from the Materials Project", "solid MgAl₂Se₄ (structure by analogy)", "solid Y₈Se₁₅ (structure by analogy)"]}, "opposite_growth": {"chemical_potentials_from_elements_at_0_K_eV": {"Mg": -1.24, "Al": 0.0}, "in_equilibrium_with": ["the phases into which the crystal would decompose, in its place", "elemental Al", "solid MgSe from the Materials Project", "solid MgAl₂Se₄ (structure by analogy)"], "adds_to_formation_energy_eV": 0.74}, "unpaired_electrons": {"+2": 1, "+1": 0, "-1": 0}}, "structure": {"cell": {"a": 7.867, "b": 7.874, "c": 11.121}, "sites": [["Y", "4c", 0.25, 0.25, 0.25], ["Mg", "4a", 0, 0, 0], ["Al", "4e", 0, 0.25, 0.619], ["Se", "8h", 0, 0.0065, 0.7524], ["Se", "8i", 0.2408, 0.25, 0.9963]], "relaxed_in": "r²SCAN+rVV10", "starting_structure": "a calculated one from the Alexandria database"}, "ground_state": {"method": "r²SCAN+rVV10", "program": "our DFT code", "energy_above_hull_meV_per_atom": 58, "magnetic_order": "none"}, "notes_on_the_results": {"notes": ["Aligned by the mean electrostatic potential, HSE06's valence-band top lies 0.32 eV below r²SCAN+rVV10's, and its conduction-band bottom 0.05 eV above r²SCAN+rVV10's, whose gap is 1.03 eV with the supercell's settings. Unless it is said below, a deep level stays put while those edges move, so its depth changes by that edge's shift.", "The level (0/−1) is shallow: no deeper state of its hole was found by a search that began in PBEsol, and a hydrogen-like model with a calculated band mass of 0.63 free-electron masses binds it by roughly 0.054 eV.", "At a charge of −1, it has 4 Se at 2.56 Å, where Al had 4 Se at 2.42 Å. At a charge of +2, with one unpaired electron and 80% of the atoms' spin on two Se, it has 6 Se at 2.56 to 3.01 Å and 1 Al at 3.06 Å, where Al had 4 Se at 2.42 Å (of which 1 Se is now 3.61 Å away), and lies 2.0 Å off the site, and one Se atom has moved 2.1 Å off its site, and two Se have formed a bond of 2.40 Å.", "At a charge of +3 it or the atoms near it can rearrange, but the best such structure that was found misses being stable by 0.12 eV where it comes nearest: it has 6 Se at 2.55 to 3.08 Å, where Al had 4 Se at 2.42 Å (of which 1 Se is now 3.78 Å away), and lies 2.0 Å off the site, and 2 Se atoms have moved 1.1 Å off their sites, and two Se have formed a bond of 2.29 Å.", "These energies put the crystal 58 meV per atom above its competing phases of other formulas, so it is taken as level with them, which narrows the chemical potentials' range or fixes them.", "The closed shell at a charge of +1 came out unstable beside a stable open one, from whose structure it wasn't started. So a lower form or spin of it may have been missed, and its energy and levels aren't settled.", "These numbers aren't settled, and are only for information. The charges that came out stable are +2, 0 and −1. With the Fermi level at the valence-band top, the formation energy came out at 1.40 eV at a charge of +1. Counted from the valence-band top, the runs put the level (+2/0) at 0.01 eV.", "With the Fermi level less than 0.32 eV below the conduction-band bottom its energy is below zero, so it would form until it had pushed the Fermi level back. No growth is in equilibrium with so unstable a crystal. Its own atoms' chemical potentials are on average 0.06 eV higher than those that are used, and one element's may be many times that, which would shift the formation energies, but not the levels.", "Its structure at a charge of +1 isn't described here, and may differ by bonds that are broken or made. At a charge of +2 it has moved so far that it is really an interstitial beside a vacancy. Only the nearest neighbours are listed, so longer bonds may be left out.", "The remaining notes are on the crystal's structure and ground state.", "At its size, the gap in r²SCAN+rVV10 is typically 20 to 40% too narrow, by our tests, and can be under half the real one."], "on_the_method": {"known_error": "This sort of defect wasn't checked systematically, but donors' levels deeper than 0.1 eV were 0.4 eV from measured ones on average, and anion vacancies' 0.6 eV; formation energies were 0.5 eV off for Schottky and Frenkel pairs, nearly all in halides, and a like calculation of neutral oxygen vacancies was 0.8 eV off."}}, "run_times": {"this_property": ["Our DFT code, r²SCAN single point, 2 runs (14 atoms): 8 s (3×3×3 k-mesh) and 18 s (5×5×5 k-mesh) on 4 vCPUs (AMD EPYC).", "Our DFT code, r²SCAN single point with band energies (14 atoms, 3×3×3 k-mesh, bands at 47 k-points): 10 s on 16 vCPUs (AMD EPYC).", "Our DFT code, r²SCAN single point with band energies, 2 runs (14 atoms): 11 s (3×3×3 k-mesh, bands at 5 k-points) and 13 s (4×4×4 k-mesh, bands at 4 k-points) on 4 vCPUs.", "Our DFT code, HSE06 single point (14 atoms, 48 k-points): 2.2 min on 16 vCPUs (Intel Xeon).", "Our DFT code, r²SCAN DFPT Γ-point phonons, permittivity and Born charges with their ground state (14 atoms, 72 k-points, further k-points of its own for the field's response): 60 s on 16 vCPUs (AMD EPYC).", "pydefect, finite-size charge corrections, 20 runs: 2 to 4 s each on 4 vCPUs (Intel Xeon), summing to 46 s.", "Its runs, timed or not, include those on the perfect crystal, and any on an element, but not those behind its hull of competing phases."]}}